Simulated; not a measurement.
{"formula": "NaSb", "space_group": "P2_1/c", "property": "an insulator's gap by GW with its levels iterated, and r²SCAN's screening held", "method": {"name": "evGW₀, starting from the crystal as relaxed in r²SCAN+rVV10", "program": "VASP 6.6.1; our DFT code", "as_run": ["evGW₀, by VASP on top of our DFT code's G₀W₀, on the structure that r²SCAN+rVV10 relaxed in our DFT code, without spin–orbit coupling or phonons. The levels in G are iterated, while the orbitals and the screening stay r²SCAN's."], "by_quantity": ["band gap, least direct gap: evGW₀"], "in_general": "The quasiparticle levels are put back into the Green's function until they reproduce themselves, while the orbitals and the screening stay r²SCAN's. That suits s and p semiconductors, and fails where r²SCAN's bands are poor. Spin–orbit coupling and phonons are left out. On nine simple solids it missed measured gaps, with phonons' effect removed, by 0.1 eV on average and 0.4 at worst. Our DFT code calculates the first step and VASP the further cycles. Our own scripts extrapolate the first step in plane waves and k-points, add the cycles' change, and interpolate onto denser bands."}, "notes": ["evGW₀, by VASP on top of our DFT code's G₀W₀, on the structure that r²SCAN+rVV10 relaxed in our DFT code, without spin–orbit coupling or phonons. The levels in G are iterated, while the orbitals and the screening stay r²SCAN's."], "values": {"band_gap_by_evGW₀_in_eV": 1.2, "least_direct_gap_by_evGW₀_in_eV": 1.38}, "structure": {"cell": {"a": 6.731, "b": 6.299, "c": 12.37, "beta": 117.12}, "sites": [["Na", "4e", 0.23, 0.0999, 0.3263], ["Na", "4e", 0.233, 0.6625, 0.5404], ["Sb", "4e", 0.2911, 0.1617, 0.6036], ["Sb", "4e", 0.3049, 0.598, 0.2966]], "relaxed_in": "r²SCAN+rVV10", "starting_structure": "a measured one from the Crystallography Open Database"}, "notes_on_the_results": {"notes": ["Band gap by evGW₀: 1.20 eV, indirect, from a point near k = (0.5, 0.4, 0) to a point near k = (0.26, 0, −0.06). The least direct gap is 1.38 eV, at a point near k = (0.25, 0, 0.04). Here k is in the reciprocal axes of the conventional cell.", "Between the two edge states r²SCAN gives a gap of 0.71 eV, one step of GW from it gives 1.12 and evGW₀ gives 1.20.", "One step keeps only the share Z of the correction, 0.73 at the top and 0.75 at the bottom, and iterating the levels restores part of the rest.", "Convergence: the first step is our DFT code's, extrapolated in its k-mesh and basis, with a remainder that is fitted to higher cutoffs in small cells. What the cycles add to it is VASP's, on 4 k-points with the screening cut off at 100 eV. The numerical error is about ±0.09 eV, its largest part from the first step's extrapolations.", "Spin–orbit coupling changes r²SCAN's gap by under 0.02 eV, which isn't included."], "on_the_method": {"caveats": ["The numerical error is about ±0.09 eV, its largest part from the first step's extrapolations."], "uncertainty_of_the_calculation": {"band gap": "0.09 eV"}}}, "run_times": {"this_calculation": ["Our DFT code, G₀W₀@r²SCAN quasiparticle energies with their ground state, 3 runs (16 atoms): from 51 s (2 k-points, 1,156 bands, 100 eV screening cutoff) to 89 s (2 k-points, 1,260 bands, 105 eV screening cutoff) on 4 vCPUs (Intel Xeon), summing to 3.6 min.", "Our DFT code, G₀W₀@r²SCAN quasiparticle energies with their ground state, 2 runs (16 atoms): 28 s (2 k-points, 2,367 bands, 165 eV screening cutoff) and 43 s (16 k-points, 1,156 bands, 100 eV screening cutoff) on 16 vCPUs (AMD EPYC).", "Our DFT code, G₀W₀@r²SCAN quasiparticle energies with their ground state (16 atoms, 2 k-points, 4,564 bands, 260 eV screening cutoff): 3.0 min on 60 vCPUs (AMD EPYC).", "Our DFT code, r²SCAN+rVV10 single point with band energies (16 atoms, 48 k-points, bands at 3 k-points): 20 s on 4 vCPUs (Intel Xeon 6975P-C).", "Our DFT code, r²SCAN single point, 2 runs (16 atoms): 22 s (24 k-points) and 28 s (90 k-points) on 4 vCPUs.", "Our DFT code, r²SCAN single point with band energies, 5 runs (16 atoms, 48 k-points): from 12 s (bands at 10 k-points) to 1.9 min (bands at 65 k-points) on 4 vCPUs, summing to 4.6 min.", "Our DFT code, r²SCAN+SOC single point with band energies (16 atoms, 36 k-points, with a search for the band edges over many further k-points): 3 s on one H100 GPU."]}}